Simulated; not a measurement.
{"material": "bilayer Ga₂SeS", "family": "van der Waals bilayers", "design": {"layer": "Ga2SeS"}, "joint": "bilayer Ga₂SeS", "method": "Two layers in vacuum, at 0 K, with their atoms and lattice relaxed in r²SCAN+rVV10 (PAW, 500 eV, and 700 eV for the lattice). They are also pressed up to 1.2 Å closer and relaxed again, and the lower minimum is kept. Stiffnesses are those between the layers' centres of mass, with each plane of atoms free to move as a whole, and that for shear is the mean of two directions. The parted layers keep the joint's lattice. Where a crystal has two unlike gaps that alternate, only one is calculated. Band gaps are found on a k-mesh, where any spin–orbit shift is r²SCAN's, and any shift to HSE06 is interpolated from a mesh that may be coarser. Energies and forces have no spin–orbit coupling or dipole correction. No other stacking, magnetic order or charge-density wave is sought.", "check_against_measurements": {"summary": "Against the shear modes of few-layer graphene, hBN and 18 stacks of chalcogenides, measured by Raman scattering or pump and probe, the mean shear stiffness was 38% off in a change between two of them, and it met the check's bar only without Bi₂Te₃ (Zhao et al., 2014), which had been set aside beforehand. It was too low in every case, and by 26 to 62% in the tellurides, among them MnBi₂Te₄ (Bartram et al., 2022), the only magnet or ternary, and one crystal's softer direction was threefold off (Froehlicher et al., 2017). Against breathing modes the normal stiffness was too low in 17 of 20 crystals, and most of its error is from Bi₂Te₃ and MnBi₂Te₄, whose measurements others contradict. The gap was 0.15 Å wider on average than 26 bulk crystals' (Crystallography Open Database), or 0.08 Å without the four whose outermost atoms are pnictogens. The work of separation missed its bar, and at 0.19 J/m² off in a change did no better than predicting none.", "properties": {"shear stiffness": {"bar": "met", "least_change_taken_as_resolved": "40%"}, "normal stiffness": {"bar": "missed, with an error in a change of 76% on all 20 crystals, against a bar of 28%, and 104% for predicting no change", "least_change_taken_as_resolved": "80%"}, "gap between the layers": {"bar": "missed, with an error in a change of 0.33 Å, against a bar of 0.15, and 0.64 for predicting no change", "least_change_taken_as_resolved": "0.35 Å"}}, "failed": {"work of separation": "an error in a change of 0.19 J/m², against a bar of 0.10 and 0.19 for predicting no change"}}, "start": "The layers began as they lie in a library's structure of the crystal, which a learned potential had relaxed. The library doesn't list that structure as measured. Their gap began at 3.72 Å. Once relaxed, they were pressed 1.2 Å closer and relaxed again, which led to the same energy, within 0.002 J/m².", "spins": "The calculation has no spin polarisation.", "k_mesh": [17, 17], "values": {"normal_stiffness_GPa_per_nm": 45.4, "breathing_mode_per_cm": 26.7, "breathing_mode_share_of_rigid_motion": 1.0, "shear_stiffness_GPa_per_nm": 11.7, "shear_modes_per_cm": [13.6, 13.6], "gap_between_outermost_nuclei_angstrom": 3.34, "nearest_atoms": "Se–Se", "nearest_distance_angstrom": 3.95, "work_of_separation_J_per_m2": 0.245, "rigid_pull_angstrom_and_J_per_m2": [[-0.362, 0.0452], [-0.182, 0.0094], [-0.002, 0.0], [0.178, 0.0062], [0.358, 0.0209], [0.538, 0.0397], [0.718, 0.0597], [0.898, 0.0794], [1.078, 0.0978]], "one_layer_as_it_lies_in_the_joint": {"method": "HSE06 plus r²SCAN's spin–orbit shift", "band_gap_eV": 3.12}, "bilayer": {"method": "HSE06 plus r²SCAN's spin–orbit shift", "band_gap_eV": 2.66}}, "structure_before_relaxing": {"lattice_angstrom": [[3.7512, 0.0, 0.0], [-1.8756, 3.2486, 0.0], [0.0, 0.0, 29.16]], "symbols": ["Ga", "Se", "Ga", "S", "Ga", "Ga", "Se", "S"], "positions_angstrom": [[0.0, 2.166, 11.523], [1.876, 1.083, 12.72], [0.0, 2.166, 9.056], [1.876, 1.083, 8.024], [1.876, 1.083, 17.637], [1.876, 1.083, 20.104], [0.0, 2.166, 16.44], [0.0, 2.166, 21.136]], "layer": [0, 0, 0, 0, 1, 1, 1, 1]}, "structure": {"lattice_angstrom": [[3.6652, 0.0, 0.0], [-1.8326, 3.1742, 0.0], [0.0, 0.0, 27.0]], "symbols": ["Ga", "Se", "Ga", "S", "Ga", "Ga", "Se", "S"], "positions_angstrom": [[0.0, 2.116, 10.633], [1.833, 1.058, 11.831], [0.0, 2.116, 8.199], [1.833, 1.058, 7.165], [1.833, 1.058, 16.369], [1.833, 1.058, 18.803], [0.0, 2.116, 15.171], [0.0, 2.116, 19.837]], "layer": [0, 0, 0, 0, 1, 1, 1, 1]}, "run_times": ["r²SCAN+rVV10 relaxation of the lattice in the DFT code, 2 runs (8 atoms): 102 to 105 s each on 16 vCPUs (Intel Xeon).", "r²SCAN+rVV10 relaxation (8 atoms): 6 s on 16 vCPUs (AMD EPYC).", "r²SCAN+rVV10 relaxation, 2 runs (4 atoms): 18 to 19 s each on 4 vCPUs (AMD EPYC).", "r²SCAN+rVV10 single points, 6 runs (8 atoms): 35 to 228 s each on 16 vCPUs (AMD EPYC).", "r²SCAN+rVV10 band edges, 4 runs (4 to 8 atoms): 3 to 7 s each on 16 vCPUs (AMD EPYC, Intel Xeon).", "r²SCAN spin–orbit band edges, 2 runs (4 to 8 atoms): 11 to 24 s each on 16 vCPUs (AMD EPYC).", "HSE06 band edges, 2 runs (4 to 8 atoms): 15 to 24 s each on 16 vCPUs (AMD EPYC, Intel Xeon)."]}